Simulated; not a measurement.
{"material": "amorphous SiO₂/largely crystalline HfO₂ with an oxide layer of 50% Lu and 50% Sc", "family": "dipole layers between amorphous silica and largely crystalline hafnia", "design": {"dopant": "Sc", "codopant": "Lu", "share": 50}, "added_cations_1e14_per_cm2": {"Lu": 3.63, "Sc": 3.63}, "method": "Learned potentials made this structure. NEP89 quenched the two films, and PET-MAD relaxed them, and then, with every mass set to 25 u, melted the middle of the stack at 5000 K, held it at 3200 K for 4.5 ps, cooled it to 1400 K in 9 ps and then to 100 K, and relaxed it. r²SCAN at 500 eV (PAW, Γ point, dipole correction) then relaxed it for up to 12 steps, towards 0.12 eV/Å. Atoms tagged 0 stayed where the potentials put them, and those tagged 2 moved as one body. The undoped stacks' and crystalline oxides' values were calculated beforehand in the DFT code, with the same PAW files. A threshold shift is the vacuum step of a blank, which is the same stack with a layer of HfO₂, less this stack's.", "check_against_measurements": "This method missed its check: for six elements, differences between mean shifts were 0.32 V off, where 0.25 was allowed and predicting no change gives 0.44. That supports a large change's direction, and not its size. The other quantities are unchecked. No measured shift was compared for Lu. Measured with Sc alone, in other stacks: −0.05 V for a whole film of its oxide, with fixed charge taken out (Adachi et al., ECS Transactions 11(4), 157, 2007).", "limits": "There is no silicon channel, gate metal or fixed charge, and the layer was put at the interface by hand. The potentials have no explicit long-range electrostatics. PET-MAD's energies favour large dipoles more than r²SCAN's do, so it probably exaggerates differences between layers. The slab's free faces can set its gap. The melt's height is fixed by an assumed volume for each oxide, which the added thickness mostly repeats.", "note": "This is one small glass. Its step scatters from glass to glass by 0.6 to 1.2 V, depending on the layer, so only the mean of many is a prediction. A state's shares are as the DFT code divides it among the atoms, and another division would give other shares.", "zero_of_the_shifts": "The blank only adds HfO₂ to HfO₂, which should shift nothing, yet its vacuum step lies 0.26 ± 0.05 V from that of the stack with no layer, for an unknown cause. So the zero of these shifts is unsure by about that much, and those from the blank were mostly more negative than the measured ones. This layer's mean shift is negative from the blank and positive from the stack with no layer, so the calculation doesn't show which way it moves a threshold.", "threshold_shift_of_all_cells_V": {"mean": -0.151, "standard_error": 0.079, "cells": 128, "mean_from_the_stack_with_no_layer": 0.113}, "r2SCAN": {"vacuum_step_hafnia_less_silica_eV": 0.092, "slab_gap_eV": 3.354, "highest_filled_state_shares": {"O": 0.95, "Si": 0.0, "Hf": 0.05, "Sc": 0.0, "Lu": 0.0}, "lowest_empty_state_shares": {"O": 0.25, "Si": 0.03, "Hf": 0.02, "Sc": 0.69, "Lu": 0.01}, "threshold_shift_V": -1.651, "largest_force_left_eV_per_angstrom": 0.033, "dopants": {"Lu": {"effective_coordination_number": 5.59, "oxygen_bond_angstrom": 2.238, "share_of_its_oxygens_on_Si": 0.43, "share_of_its_oxygens_on_Hf": 0.76}, "Sc": {"effective_coordination_number": 4.19, "oxygen_bond_angstrom": 2.047, "share_of_its_oxygens_on_Si": 0.58, "share_of_its_oxygens_on_Hf": 0.47}}, "Si_O_Si_bridges": 40, "oxygens_on_one_Si": 16, "O_O_bonds": 0}, "structure_from_the_learned_potentials": {"cell_angstrom": [10.5, 10.5, 29.0], "elements": "O O Si O O O O Si Si O O Si O O O Si O O Si Si Si O O Si O O O Si O O Si Si O O O O O Si Si O O O Si Si O O Si O O Si O O O O O O O O O Si O Si Si O O O O Si Si O O Si O Hf O Hf O Hf Hf O O Hf Hf O O O O Hf O O O O O O O Hf O Hf O Hf O Hf O O Hf O O Hf O O O Hf O Hf O O O O O Hf O O O Hf O O O O Hf Hf O Hf Hf Hf O O O Hf O O O O O Hf O O O O Sc O O O O O Lu Lu O Sc Lu O Sc O Sc Lu", "tags": "01110100010100111001001000001100110001001010111011101010000110101111011111221112112122221122211211111212211122222222111112111212122112122221122211111111111111111111", "positions_angstrom": [[2.293, 9.936, 7.289], [6.95, 7.638, 10.005], [4.944, 9.869, 12.242], [3.007, 7.73, 11.497], [10.026, 10.475, 7.494], [5.712, 9.756, 10.829], [7.614, 9.796, 6.185], [3.198, 8.731, 6.694], [0.568, 2.601, 8.762], [2.211, 2.581, 12.825], [9.346, 1.275, 5.397], [2.62, 1.056, 13.16], [1.461, 1.271, 8.77], [9.196, 4.045, 5.528], [7.319, 2.354, 11.102], [6.314, 6.135, 9.88], [1.554, 2.688, 18.489], [6.15, 9.936, 8.341], [1.002, 10.329, 8.188], [6.132, 3.041, 10.126], [3.392, 6.002, 7.571], [3.493, 7.612, 7.847], [8.93, 3.273, 15.292], [0.441, 7.893, 5.894], [5.853, 1.203, 6.379], [0.282, 7.858, 7.536], [1.754, 5.787, 7.637], [6.083, 5.442, 6.836], [8.594, 6.292, 11.804], [3.475, 0.078, 12.101], [0.398, 6.431, 8.346], [9.341, 2.633, 6.318], [6.766, 4.554, 10.072], [4.508, 3.183, 10.486], [2.081, 8.043, 5.622], [0.166, 2.857, 7.22], [4.703, 9.292, 6.213], [3.215, 4.039, 9.863], [6.062, 10.117, 6.724], [10.09, 9.16, 5.313], [2.787, 5.108, 11.01], [6.029, 2.026, 8.84], [3.69, 6.305, 11.746], [9.2, 10.286, 6.089], [0.544, 9.622, 9.615], [1.732, 3.552, 9.419], [9.742, 9.755, 10.588], [9.614, 5.577, 7.75], [9.59, 0.671, 11.43], [7.073, 0.014, 13.999], [9.754, 2.647, 9.746], [6.267, 6.156, 8.279], [5.093, 8.498, 13.128], [4.55, 5.86, 6.369], [6.535, 4.927, 14.101], [10.116, 6.56, 5.382], [7.469, 5.895, 6.063], [5.995, 3.833, 6.84], [8.076, 2.392, 7.297], [6.754, 9.236, 9.705], [6.57, 10.441, 15.55], [9.087, 5.544, 6.174], [9.019, 2.208, 11.14], [3.85, 4.76, 8.54], [10.091, 8.514, 11.63], [0.732, 6.405, 12.53], [5.153, 6.233, 11.022], [10.061, 6.801, 11.465], [6.465, 2.39, 7.322], [8.308, 9.707, 9.843], [0.165, 6.537, 9.93], [7.89, 2.938, 16.55], [1.361, 8.152, 16.82], [8.143, 3.295, 19.396], [4.737, 0.501, 21.678], [8.229, 1.762, 23.257], [1.044, 4.454, 14.983], [1.139, 5.026, 19.507], [8.398, 8.546, 15.866], [6.475, 2.914, 23.685], [6.596, 4.499, 20.048], [4.474, 8.143, 15.093], [9.975, 4.348, 22.154], [1.265, 0.112, 13.305], [4.736, 5.75, 21.672], [9.982, 0.472, 23.631], [1.225, 0.506, 21.673], [4.731, 7.01, 23.254], [0.935, 10.336, 17.928], [6.41, 9.776, 19.91], [9.984, 8.163, 23.684], [8.232, 8.478, 21.87], [4.734, 8.477, 21.865], [3.009, 0.123, 19.91], [9.6, 1.763, 19.685], [4.73, 1.763, 23.257], [4.619, 1.36, 17.809], [4.802, 5.356, 19.466], [5.777, 0.475, 13.119], [4.898, 1.082, 15.951], [0.982, 1.686, 15.749], [1.226, 1.763, 23.255], [3.382, 0.927, 14.596], [1.226, 3.23, 21.864], [1.228, 7.014, 23.25], [1.025, 6.978, 19.156], [9.896, 9.833, 15.28], [1.858, 3.25, 16.51], [6.485, 0.472, 23.628], [4.729, 3.224, 21.862], [2.978, 5.721, 23.616], [9.982, 9.6, 22.157], [8.224, 5.756, 21.673], [2.977, 4.344, 22.151], [8.226, 3.229, 21.866], [1.22, 5.754, 21.67], [9.349, 7.222, 17.174], [3.995, 6.969, 18.819], [6.433, 7.61, 15.439], [8.224, 0.249, 19.33], [4.054, 9.65, 16.283], [2.979, 8.161, 23.682], [5.329, 4.755, 17.633], [4.988, 0.646, 19.623], [9.852, 4.393, 19.995], [6.48, 5.721, 23.63], [1.289, 5.087, 17.441], [6.479, 8.162, 23.687], [5.116, 4.752, 15.735], [6.484, 9.596, 22.159], [8.237, 0.505, 21.675], [1.113, 0.979, 19.497], [10.462, 8.516, 18.306], [6.478, 4.347, 22.156], [3.894, 6.385, 15.926], [9.976, 2.914, 23.684], [2.979, 0.471, 23.624], [8.23, 7.01, 23.258], [2.978, 2.912, 23.682], [6.427, 2.83, 15.753], [9.984, 9.685, 20.009], [1.231, 8.48, 21.86], [9.975, 5.722, 23.626], [2.982, 9.596, 22.157], [8.259, 4.259, 17.481], [9.401, 3.045, 12.475], [3.748, 3.287, 15.8], [6.738, 1.81, 19.768], [7.692, 3.329, 13.658], [8.911, 6.827, 14.725], [8.001, 1.311, 13.835], [2.54, 8.454, 14.378], [8.063, 1.782, 17.636], [8.564, 9.478, 17.788], [9.774, 5.453, 16.066], [7.269, 6.966, 13.415], [7.798, 9.127, 13.67], [1.848, 4.611, 13.178], [10.112, 1.213, 14.192], [3.055, 4.481, 19.996], [2.563, 6.829, 17.49], [3.59, 5.713, 13.26], [1.65, 8.463, 12.695], [1.71, 9.991, 15.817]]}, "structure_after_r2SCAN": {"cell_angstrom": [10.5, 10.5, 29.0], "elements": "O O Si O O O O Si Si O O Si O O O Si O O Si Si Si O O Si O O O Si O O Si Si O O O O O Si Si O O O Si Si O O Si O O Si O O O O O O O O O Si O Si Si O O O O Si Si O O Si O Hf O Hf O Hf Hf O O Hf Hf O O O O Hf O O O O O O O Hf O Hf O Hf O Hf O O Hf O O Hf O O O Hf O Hf O O O O O Hf O O O Hf O O O O Hf Hf O Hf Hf Hf O O O Hf O O O O O Hf O O O O Sc O O O O O Lu Lu O Sc Lu O Sc O Sc Lu", "tags": "01110100010100111001001000001100110001001010111011101010000110101111011111221112112122221122211211111212211122222222111112111212122112122221122211111111111111111111", "positions_angstrom": [[2.293, 9.936, 7.289], [6.998, 7.652, 9.983], [5.038, 9.959, 12.184], [3.092, 7.78, 11.434], [10.026, 10.475, 7.494], [5.841, 9.837, 10.801], [7.614, 9.796, 6.185], [3.198, 8.731, 6.694], [0.568, 2.601, 8.762], [2.297, 2.667, 12.596], [9.346, 1.275, 5.397], [2.708, 1.156, 12.988], [1.461, 1.271, 8.77], [9.196, 4.045, 5.528], [7.344, 2.366, 11.07], [6.369, 6.141, 9.875], [1.731, 2.906, 18.335], [6.15, 9.936, 8.341], [1.002, 10.329, 8.188], [6.145, 3.053, 10.118], [3.392, 6.002, 7.571], [3.493, 7.612, 7.847], [9.064, 3.43, 15.098], [0.441, 7.893, 5.894], [5.853, 1.203, 6.379], [0.282, 7.858, 7.536], [1.754, 5.787, 7.637], [6.083, 5.442, 6.836], [8.653, 6.289, 11.745], [3.578, 0.158, 11.96], [0.398, 6.431, 8.346], [9.341, 2.633, 6.318], [6.804, 4.553, 10.043], [4.528, 3.212, 10.486], [2.081, 8.043, 5.622], [0.166, 2.857, 7.22], [4.703, 9.292, 6.213], [3.219, 4.044, 9.866], [6.062, 10.117, 6.724], [10.09, 9.16, 5.313], [2.817, 5.187, 10.941], [6.029, 2.026, 8.84], [3.75, 6.352, 11.702], [9.2, 10.286, 6.089], [0.584, 9.611, 9.607], [1.732, 3.55, 9.432], [9.769, 9.772, 10.559], [9.614, 5.577, 7.75], [9.606, 0.698, 11.362], [7.183, 0.171, 13.896], [9.725, 2.658, 9.675], [6.267, 6.156, 8.279], [5.214, 8.577, 13.037], [4.55, 5.86, 6.369], [6.62, 5.109, 13.94], [10.116, 6.56, 5.382], [7.469, 5.895, 6.063], [5.995, 3.833, 6.84], [8.076, 2.392, 7.297], [6.817, 9.247, 9.675], [6.713, 10.613, 15.452], [9.087, 5.544, 6.174], [9.034, 2.233, 11.088], [3.85, 4.76, 8.54], [10.099, 8.54, 11.601], [0.81, 6.476, 12.488], [5.218, 6.243, 11.005], [10.115, 6.837, 11.452], [6.465, 2.39, 7.322], [8.374, 9.703, 9.75], [0.202, 6.553, 9.919], [8.025, 3.114, 16.361], [1.54, 8.319, 16.645], [8.34, 3.507, 19.206], [4.948, 0.723, 21.452], [8.44, 1.985, 23.031], [1.13, 4.547, 14.827], [1.342, 5.171, 19.299], [8.543, 8.705, 15.747], [6.686, 3.136, 23.46], [6.813, 4.724, 19.822], [4.629, 8.331, 15.027], [10.186, 4.57, 21.928], [1.349, 0.23, 13.155], [4.948, 5.973, 21.446], [10.193, 0.694, 23.405], [1.437, 0.728, 21.447], [4.942, 7.232, 23.028], [1.128, 10.514, 17.739], [6.607, 9.989, 19.68], [10.196, 8.386, 23.458], [8.444, 8.701, 21.644], [4.945, 8.7, 21.639], [3.212, 0.33, 19.694], [9.798, 1.968, 19.459], [4.941, 1.985, 23.031], [4.793, 1.608, 17.606], [5.03, 5.6, 19.253], [5.831, 0.586, 13.071], [5.017, 1.271, 15.761], [1.113, 1.841, 15.606], [1.438, 1.986, 23.029], [3.468, 1.074, 14.419], [1.437, 3.452, 21.638], [1.439, 7.236, 23.024], [1.23, 7.143, 18.96], [10.033, 9.978, 15.13], [1.998, 3.407, 16.345], [6.697, 0.695, 23.402], [4.94, 3.447, 21.636], [3.19, 5.943, 23.39], [10.193, 9.822, 21.931], [8.436, 5.978, 21.447], [3.189, 4.566, 21.925], [8.438, 3.451, 21.64], [1.432, 5.976, 21.444], [9.538, 7.386, 17.02], [4.258, 7.216, 18.59], [6.577, 7.798, 15.343], [8.422, 0.455, 19.127], [4.175, 9.866, 16.156], [3.19, 8.383, 23.456], [5.463, 4.922, 17.414], [5.195, 0.864, 19.41], [10.043, 4.595, 19.776], [6.691, 5.943, 23.404], [1.465, 5.266, 17.237], [6.69, 8.385, 23.461], [5.198, 4.918, 15.527], [6.696, 9.818, 21.933], [8.448, 0.728, 21.449], [1.298, 1.161, 19.302], [10.655, 8.684, 18.133], [6.689, 4.57, 21.93], [4.022, 6.567, 15.768], [10.188, 3.137, 23.458], [3.19, 0.694, 23.398], [8.442, 7.233, 23.032], [3.189, 3.134, 23.456], [6.575, 3.006, 15.542], [10.2, 9.905, 19.796], [1.442, 8.702, 21.634], [10.187, 5.944, 23.4], [3.193, 9.818, 21.931], [8.412, 4.441, 17.272], [9.495, 3.133, 12.342], [3.868, 3.423, 15.596], [6.934, 2.027, 19.561], [7.784, 3.5, 13.525], [9.03, 6.984, 14.58], [8.093, 1.466, 13.681], [2.707, 8.617, 14.231], [8.236, 1.945, 17.418], [8.745, 9.638, 17.623], [9.932, 5.618, 15.91], [7.353, 7.128, 13.316], [7.9, 9.293, 13.529], [1.907, 4.661, 13.04], [10.216, 1.374, 14.081], [3.281, 4.725, 19.761], [2.727, 7.013, 17.366], [3.665, 5.717, 13.19], [1.74, 8.559, 12.618], [1.849, 10.169, 15.653]]}, "run_times": ["melt and quench of 2 cells with the learned potential PET-MAD, 64 runs (164 atoms): 2,068 to 5,318 s each on 4 vCPUs (AMD EPYC, Intel Xeon).", "r²SCAN relaxation, 128 runs (164 atoms): 130 to 958 s each on 16 vCPUs (AMD EPYC, Intel Xeon).", "HSE06 single point, 4 runs (164 atoms): 495 to 709 s each on 16 vCPUs (AMD EPYC)."]}